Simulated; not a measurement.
{"formula": "CaPdAs", "space_group": "I4_1md", "property": "optical response and colour of a metal", "method": {"name": "r²SCAN", "program": "dft", "known_error": "In our tests on 21 metals, its reflectance near 633 nm missed the measured one by 4 percentage points in the median, but by 19 to 28 in copper, TiN and AuAl₂, and in an earlier test by 38 in VN."}, "notes": ["The spectrum is that of independent particles, without local fields or spin–orbit coupling. The free electrons' damping isn't calculated, but taken as 0.1 eV. The transitions between bands are smeared by 0.1 eV, and their lifetimes, which would smooth peaks and dips, are left out.", "A reflectance is a flat surface's at normal incidence, and the colour is that of its mirror reflection in daylight. They and ε are means over polarisations. The film is free-standing and has that mean ε, and the sunlight is AM1.5G. The sphere is far smaller than the wavelength, and a value for a range is a mean over photon energy.", "The lowest plasmon is taken as the first energy at which ε₁ rises through zero with an ε₂ under 2, or under 5 if that zero is sharp. The strongest peak of energy loss can lie far higher."], "structure": {"cell": {"a": 4.138, "c": 14.964}, "sites": [["Ca", "4a", 0, 0, 0], ["Pd", "4a", 0, 0, 0.4173], ["As", "4a", 0, 0, 0.5804]], "relaxed_in": "r²SCAN", "starting_structure": "a calculated one from the Open Quantum Materials Database"}, "values": {"unscreened_plasma_energy_of_free_electrons_eV": 3.85, "least_unscreened_plasma_energy_over_polarisations_eV": 3.49, "polarisation_of_plasmon_and_onset": "across c", "lowest_plasmon_eV": 1.32, "interband_onset_eV": null, "width_of_clear_window_above_plasmon_eV": 0.0, "reflectance_percent": {"450 nm": 40, "550 nm": 45, "633 nm": 43, "650 nm": 44}, "permittivity_at_633_nm": {"ε1": -0.04, "ε2": 13}, "interband_ε2": {"0.5 eV": 49, "0.75 eV": 15, "1 eV": 15, "1.25 eV": 6.5, "1.5 eV": 10, "2 eV": 13, "3 eV": 8.5, "5 eV": 6.3}, "plasmonic_quality_−ε1/ε2_at_633_nm": 0.0, "colour_CIELAB": {"L*": 71, "a*": -3, "b*": 4, "C*": 5}, "sunlight_absorbed_by_an_opaque_piece_percent": 51, "daylight_through_a_10_nm_film_percent": 40, "width_of_hyperbolic_range_eV": 0.14, "absorption_of_a_small_sphere_in_water_um2_per_um3": {"400 to 700 nm": 22, "700 to 1350 nm": 12}, "mean_interband_ε2_from_800_to_2500_nm": 15}, "ground_state": {"method": "r²SCAN", "program": "dft", "energy_above_hull_meV_per_atom": 0, "magnetic_order": "none"}, "notes_on_the_results": {"notes": ["The free electrons' plasma energy is 3.85 eV (4.0 across c and 3.5 along c). The plasmon is given for light polarised across c, where the crystal conducts best. With the transitions between bands, the lowest plasmon lies at 1.32 eV, where that polarisation's ε₁ rises through zero and ε₂, with the free electrons' part, is 3.7. With such a loss a zero counts only if its width is under a fifth of its energy, and this one's width is 0.23 eV, which depends on the assumed damping. By axis, the lowest plasmons are: 1.32 eV across c and none under 8 eV (a zero at 1.31 eV is too damped) along c.", "Up to 8 eV, the mean ε₂ of the transitions between bands has local peaks of 54 at 0.4 eV, 15 at 1.8 eV, 8.8 at 2.9 eV and 6.8 at 4.8 eV. For light polarised across c, the ε₂ of the transitions between bands is already over 1 at 0.3 eV, the lowest energy that is looked at, so no onset is given. It is over 1 at the plasmon, so no clear window, in which it would stay under 1, opens there.", "At 633 nm, by axis, ε is 1.1 + 8.0i across c and −2.3 + 24i along c. Depending on the polarisation, it reflects 36% across c and 59% along c, a contrast of 23 points.", "Between 0.5 and 5 eV, a small sphere of it in water absorbs with its most prominent peak at 1.24 eV, where its cross-section for each volume is 25 μm² per μm³ and ε is −2.8 + 3.9i for the polarisation that absorbs most. By 5 eV that cross-section has risen further, to 56. The sphere's plasmon needs ε₁ near −3.5 and a small ε₂.", "From 2.53 eV to 2.67 eV the crystal is hyperbolic: ε₁ is negative for one polarisation and positive for another, and in both larger in size than ε₂. The loss matters least at 2.63 eV, where ε is 6.5 + 5.5i across c and −5.6 + 4.7i along c. Its lower end is set by the positive ε₁, and just beyond it ε is 4.5 + 4.7i across c. Its upper end is set by the negative ε₁, and just beyond it ε is −4.6 + 4.8i along c."]}, "run_times": {"this_property": ["r²SCAN single point with independent-particle optics (6 atoms, 512 k-points, 101 bands, k·p interpolation between the k-points): 68 s on 4 vCPUs (AMD EPYC)."]}}